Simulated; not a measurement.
{"formula": "CaSi2O5", "space_group": "C2/c", "property": "the elastic constants, and the bulk, shear and Young's moduli", "method": {"name": "small strains, starting from the crystal as relaxed in LDA", "program": "our DFT code", "run_in": "LDA", "as_run": ["Our DFT code strained the relaxed crystal, in LDA."], "by_quantity": ["bulk modulus: LDA, Hill's mean"], "in_general": "The cell is strained slightly along each independent direction, its atoms are relaxed, and the elastic constants are read from the stresses, in the ground state's own method and magnetic order. The moduli are Hill's means for a dense polycrystal at 0 K. They say how a perfect crystal gives at first, and nothing of when it yields or breaks. Our DFT code, VASP or ABINIT gives the forces and stresses, and our own scripts fit the constants to them. Outside our DFT code they also relax the atoms, and they correct VASP's stress for its cutoff."}, "notes": ["Our DFT code strained the relaxed crystal, in LDA."], "caution": "Some of these results are doubtful; see the notes after them.", "structure": {"cell": {"a": 6.281, "b": 8.319, "c": 6.51, "beta": 113.29}, "sites": [["Ca", "4e", 0, 0.3284, 0.25], ["Si", "4a", 0, 0, 0], ["Si", "4e", 0, 0.6851, 0.25], ["O", "4e", 0, 0.0606, 0.25], ["O", "8f", 0.0974, 0.2007, 0.6033], ["O", "8f", 0.1978, 0.4348, 0.915]], "relaxed_in": "LDA", "starting_structure": "a guess that was made from an entry of the Crystallography Open Database, and that a learned potential may have relaxed"}, "values": {"bulk_modulus_in_GPa": 182, "shear_modulus_in_GPa": 64, "Young's_modulus_in_GPa": 171}, "notes_on_the_results": {"notes": ["Elastic constants in GPa (atoms relaxed under strains of about 1%, x along a and y in the plane of a and b): C₁₁ = 278, C₁₂ = 94.8, C₁₃ = 98.3, C₂₂ = 417, C₂₃ = 121, C₃₃ = 378, C₄₄ = 24.5, C₅₅ = 117, C₆₆ = 94.3, C₁₅ = 60.2, C₂₅ = 13.4, C₃₅ = −6.8, C₄₆ = 38.5.", "A polycrystal, by Hill's mean: bulk modulus 182 GPa, shear modulus 63.6 GPa, Young's modulus 171 GPa, Poisson's ratio 0.34. The crystal is so anisotropic that the mean is only a rough guide, since Reuss's and Voigt's bounds put the shear modulus between 29.3 and 97.9 GPa."]}, "run_times": {"this_calculation": ["Our DFT code, LDA relaxation in a fixed cell for the elastic constants, 9 runs (16 atoms, 120 k-points): from 6 s to 13 s (both of those: 5 steps) on 16 vCPUs, summing to 77 s."]}}